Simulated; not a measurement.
{"formula": "InWO4F", "space_group": "C2/m", "property": "spin–orbit splittings at the band edges", "method": {"name": "r²SCAN with spin–orbit coupling", "program": "dft", "known_error": "In our tests on 11 semiconductors with no atom heavier than tellurium, r²SCAN's split-off energies were typically 5% under the measured ones (in Carrier and Wei, arXiv:cond-mat/0403409), while its gaps are usually too narrow, and its spin splittings have had only one test against measurement (Sakano et al., arXiv:1205.3005)."}, "notes": ["The bands, and so the gap, were made self-consistent with spin–orbit coupling, with no atom moved.", "The crystal has an inversion, which with time reversal keeps every level twofold, so no band's spins are split.", "Coordinates of k are in the reciprocal axes of the conventional cell.", "The remaining notes are on the crystal's structure and ground state.", "In a wide-gap oxide of Ti, V, Nb, Ta, Mo or W, the gap in r²SCAN is typically 0 to 15% below the measured edge of absorption, by our tests."], "values": {"r²SCAN_gap_without_the_coupling_eV": 5.03, "r²SCAN_gap_with_the_coupling_eV": 5.01, "valence_top_at": "Γ", "conduction_bottom_at": "zone-boundary point k = (0, 0, 0.5)", "valence_spin_splitting_meV": 0, "valence_spin_splitting_coefficient_α_eV_Å": 0, "conduction_spin_splitting_meV": 0, "conduction_spin_splitting_coefficient_α_eV_Å": 0}, "structure": {"cell": {"a": 9.167, "b": 7.122, "c": 8.353, "beta": 118.08}, "sites": [["In", "4i", 0.1784, 0, 0.1911], ["W", "4i", 0.3625, 0, 0.7041], ["O", "4i", 0.2254, 0, 0.4672], ["O", "4i", 0.4315, 0, 0.2611], ["O", "8j", 0.1724, 0.2976, 0.1953], ["F", "4i", 0.0816, 0, 0.9074]], "relaxed_in": "r²SCAN", "starting_structure": "a calculated one from the Alexandria database"}, "ground_state": {"method": "r²SCAN", "program": "dft", "energy_above_hull_meV_per_atom": 29, "magnetic_order": "none"}, "notes_on_the_results": {"notes": ["Without the coupling, neither edge is a threefold level that lies clear of the other bands, so no split-off energy is given."]}, "run_times": {"this_property": ["r²SCAN+SOC single point with band energies (14 atoms, 45 k-points, with a search for the band edges over many further k-points): 14 s on 16 vCPUs (AMD EPYC)."]}}